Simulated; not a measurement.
{"formula": "Hf2In3", "space_group": "Fdd2", "property": "relaxed structure and formation energy", "method": {"name": "r²SCAN", "program": "dft", "known_error": "On alloys and other crystals with few anions or none in our tests, it missed measured formation enthalpies by 0.05 eV per atom and volumes by 1.5% on average. Its competing phases and elements may have used any of our builds. Put on one zero, their energies agreed within 0.13 meV per atom in nine of ten, but about one magnetic run in fifty ended in another state."}, "notes": ["A learned potential took the relaxation's first steps, and DFT finished it. No distortion of lower symmetry was looked for, except any that an order of spins or orbitals brings, so the crystal may be unstable against one.", "The values with spin–orbit coupling rest on a further run, with no atom moved. All the others leave it out.", "The hull is built from a list of measured and predicted phases of these elements, in the same method. Most of those were relaxed by a learned potential and then loosely by DFT, which in a few left the potential's cell as it was.", "In our tests the cohesive energies of 22 transition metals missed by 0.4 eV per atom on average, and a compound carries its elements' errors in proportion.", "The states at the Fermi level are averaged over about 0.1 eV.", "A label such as In1 counts that element's sites, in the structure's order.", "The formation energy is relative to hcp Hf and tetragonal In."], "values": {"formation_energy_eV_per_atom": -0.196, "energy_above_hull_meV_per_atom": 58, "cohesive_energy_eV_per_atom": 4.18, "band_gap_eV": 0.0, "states_at_fermi_level_per_eV_per_atom": 0.41, "unenhanced_sommerfeld_coefficient_mJ_per_K2_per_mol_of_atoms": 0.95, "density_g_per_cm3": 10.71, "volume_Å3_per_atom": 21.75, "magnetic_order": "none", "formation_energy_with_spin_orbit_eV_per_atom": -0.201, "band_gap_with_spin_orbit_eV": 0.0, "states_at_fermi_level_with_spin_orbit_per_eV_per_atom": 0.41, "dimensions_of_bonding": 3, "is_polar": true, "nearest_neighbours_Å": {"Hf–In": 2.94, "In–In": 3.0}, "neighbours": {"Hf": "9 In at 2.94 to 3.31 Å and 4 Hf (2 at 3.42 and 2 at 3.65 Å)", "In1": "6 Hf (2 at 2.94, 2 at 2.98 and 2 at 3.31 Å) and 4 In (2 at 3.03 and 2 at 3.04 Å)", "In2": "5 In at 3.00 to 3.37 Å and 6 Hf at 3.03 to 3.31 Å"}, "lowest_mixture_of_other_formulas": [{"formula": "HfIn", "space_group": "P4/mmm", "share_of_atoms": 0.533, "formation_energy_eV_per_atom": -0.257, "structure_is_by_analogy": true}, {"formula": "Hf2In5", "space_group": "P4/mbm", "share_of_atoms": 0.467, "formation_energy_eV_per_atom": -0.251, "structure_is_from": "the Materials Project"}], "energy_above_that_mixture_meV_per_atom": 58}, "structure": {"cell": {"a": 10.284, "b": 14.589, "c": 5.798}, "sites": [["Hf", "16b", 0.0497, 0.1984, 0], ["In", "8a", 0, 0, 0.0885], ["In", "16b", 0.0604, 0.1075, 0.523]], "relaxed_in": "r²SCAN", "before_relaxation": {"source": "a calculated one from the Alexandria database", "space_group": "Fdd2", "cell": {"a": 10.406, "b": 14.711, "c": 5.792}, "sites": [["Hf", "16b", 0.0457, 0.1991, 0], ["In", "8a", 0, 0, 0.0827], ["In", "16b", 0.059, 0.1068, 0.5252]]}}, "notes_on_the_results": {"notes": ["Another structure of this formula, one from Alexandria in space group P4/m, lies 55 meV per atom below the crystal. That structure has a formation energy of −0.251 eV per atom and 21.7 Å³ per atom, and is listed with 10 atoms in its primitive cell. On its own mesh of k-points, that structure's gap is zero in r²SCAN.", "The relaxed crystal is itself among the listed phases, one built by analogy.", "No lower state came from starting with parallel or opposed spins."]}, "run_times": {"relaxation_and_ground_state": ["The learned potential PET-MAD, first guess at the structure, which DFT may not use (10 atoms): 13 s on 4 vCPUs (AMD EPYC).", "r²SCAN single point, 6 runs (10 atoms): from 21 s (160 k-points, light settings) to 51 s (480 k-points) on 4 vCPUs (Intel Xeon), summing to 3.9 min.", "r²SCAN single point, 5 runs (spin-polarised, light settings): from 29 s (10 atoms, 160 k-points) to 47 s (20 atoms, 80 k-points) on 16 vCPUs (Intel Xeon), summing to 3.0 min.", "r²SCAN relaxation (10 atoms, 240 k-points, 5 steps): 27 s on 16 vCPUs (Intel Xeon).", "r²SCAN single point with band energies (10 atoms, 240 k-points, bands at 195 k-points): 38 s on 16 vCPUs (Intel Xeon).", "r²SCAN single point with density of states (10 atoms, 5×5×5 k-mesh, 10×10×10 k-mesh for the density of states): 28 s on 16 vCPUs (Intel Xeon).", "r²SCAN+SOC single point with density of states (10 atoms, 5×5×5 k-mesh, 10×10×10 k-mesh for the density of states): 2.3 min on 16 vCPUs (Intel Xeon).", "Together these used 2.1 vCPU-hours."]}}